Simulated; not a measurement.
{"formula": "Al2O3", "space_group": "R-3c", "property": "point defect", "of": {"defect": "F on O's site"}, "method": {"name": "HSE06 supercell at one k-point, with the atoms relaxed from where r²SCAN left them after a search in PBEsol, and corrected for its size, with r²SCAN's changes of energy in a larger supercell of 190 atoms", "program": "VASP 6.6.1, with our DFT code for the band gap and the permittivities, and pydefect 0.10.1 for the correction", "known_error": "Twenty donors' levels were 0.13 eV from measured ones on average, but the eight deeper than 0.1 eV were 0.3 off and the worst 1.2; those tests had no larger supercell and no relaxation in the hybrid."}, "notes": ["Charges from +1 to −1 were calculated, in a supercell of 80 atoms whose images lie 9.5 Å apart. There, at one mean-value k-point, away from Γ, VASP relaxed eleven defect structures with PBEsol, and then, with r²SCAN, the best at each charge that the defect held. A relaxation stops, often at its first step in the second functional, once it is predicted to gain under 4 meV more in the first or 8 meV in the second, and that gain is counted. One that runs out of steps may have up to 50 meV left. The size correction (after Kumagai and Oba) uses a static permittivity of 9.3 to 11.3 by axis.", "Only the nearest neighbours are listed, so longer bonds may be left out.", "The remaining notes are on the crystal's structure and ground state.", "The gap in r²SCAN is typically 20 to 30% too narrow, by our tests."], "caution": "Some of these results are doubtful; see the notes after them.", "structure": {"cell": {"a": 4.759, "c": 12.995}, "sites": [["Al", "12c", 0, 0, 0.1481], ["O", "18e", 0.3064, 0, 0.25]], "relaxed_in": "r²SCAN", "starting_structure": "a measured one from the Crystallography Open Database"}, "values": {"host_band_gap_eV": 8.09, "stable_charges": null, "transition_levels": [{"charges": "+1/-1", "above_valence_band_eV": null, "below_conduction_band_eV": null}]}, "ground_state": {"method": "r²SCAN", "program": "our DFT code", "energy_above_hull_meV_per_atom": 0, "magnetic_order": "none"}, "notes_on_the_results": {"notes": ["VASP then relaxed the perfect cell and three of the defect's structures in HSE06, on the same lattice. The perfect cell's atoms hardly moved. The valence-band top is the perfect cell's highest level, moved by r²SCAN's step from its k-point to the true top, and the gap of 8.1 eV is HSE06's by our DFT code.", "With r²SCAN, VASP also relaxed the states that are stable or nearly so in a larger supercell, of 190 atoms whose images lie 12.7 Å apart, and corrected them likewise. That changed their energies by −0.01 eV at +1 and −0.06 eV at −1. HSE06 wasn't run in that cell, and its energies at those charges are given the same changes.", "As the Fermi level rises through the gap, the defect's charge seems to go from +1 to −1. (+1/−1) isn't settled: at a charge of 0, the search for a trapped electron found only one that has at most a quarter of its orbital on any one atom, and whose depth this method can't give. Such a carrier can still be a small polaron that one atom shares with its neighbours. By r²SCAN or r²SCAN+rVV10, with the self-interaction taken out, most that we examined had over two thirds of their orbital on seven atoms. Whatever that state's energy, the charges +1 and −1 cross 7.53 eV above the valence-band top and 0.56 eV below the conduction-band bottom, so the donor level is at least that deep. The charge of −1 may not be stable at all, since the state at a charge of 0 may lie lower.", "Counting from the valence-band top, the study from r²SCAN's energies, in the same gap, has (+1/−1) unsettled at 7.68 eV.", "At a charge of +1, it has 4 Al at 1.95 to 2.17 Å, where O had 4 Al at 1.86 to 1.97 Å. At a charge of −1, it has 2 Al at 1.73 to 1.97 Å, where O had 4 Al at 1.86 to 1.97 Å, and lies 1.2 Å off the site.", "The defect's own relaxation in HSE06 gained 0.00 eV at +1 and 0.03 eV at −1.", "These further numbers aren't settled. A state at a charge of 0 isn't counted, since a carrier is held only weakly or loosely, and a distortion that wasn't calculated might trap it. If it is counted, then by HSE06's own states, at +1, 0 and −1, (+1/0) lies 0.32 eV inside the conduction band, and the uncounted state at a charge of 0 misses being stable by 0.88 eV. The energy of an electron in a wide orbital depends on the cell. At its one k-point, the perfect crystal's lowest empty level lies 0.95 eV above the conduction-band bottom, and the electron gains up to 0.19 eV by exchange with itself.", "HSE06 often makes so wide a gap too narrow, by a few tenths of an eV or, in the widest, by over 2 eV, so levels may lie further from one edge or both than is given, and one just inside the true gap may be missed."]}, "run_times": {"this_property": ["Our DFT code, r²SCAN single point (10 atoms, 100 k-points): 6 s on 4 vCPUs (Intel Xeon).", "Our DFT code, HSE06 single point with band energies (10 atoms, 4×4×4 k-mesh, bands at 1 k-point): 9 s on 16 vCPUs (AMD EPYC).", "Our DFT code, r²SCAN single point with band energies (10 atoms, 6×6×6 k-mesh, bands at 4 k-points): 5 s on 4 vCPUs (Intel Xeon).", "Our DFT code, r²SCAN DFPT Γ-point phonons, permittivity and Born charges with their ground state (10 atoms, 100 k-points, 100-point k-mesh for the density and further k-points of its own for the field's response): 9 s on 16 vCPUs (AMD EPYC).", "pydefect, finite-size charge corrections, 20 runs: 2 to 4 s each on 4 vCPUs, summing to 50 s.", "Its runs, timed or not, include those on the perfect crystal, and the semilocal search for the defect's structures."]}}